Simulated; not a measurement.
{"formula": "Pb2O3", "space_group": "R-3", "property": "doping limits", "method": {"name": "r²SCAN+rVV10 supercells of the charged native defects, at one k-point, corrected for their size, and set against HSE06's band edges", "program": "VASP 6.6.1, with our DFT code for the band edges and the permittivity, and pydefect 0.10.1 for the correction", "known_error": "Where two crystals' limits differed by 0.75 eV or more, the one with the lower value had reached the higher measured carrier density in 26 of 26 p-type pairs, mostly against three oxides, and 36 of 47 n-type ones, and in wide gaps the limits can be too hopeful by 0.7 eV or more."}, "notes": ["A limit is the Fermi level at which the first of these native defects costs nothing, and says nothing of whether a dopant dissolves or is shallow.", "The remaining notes are on the crystal's structure and ground state.", "The gap in r²SCAN+rVV10 is typically 20 to 30% too narrow, by our tests."], "caution": "The crystal's structure or ground state is in some doubt; see the notes after the results.", "values": {"host_band_gap_eV": 2.28, "p_type_limit_above_valence_band_eV": null, "n_type_limit_below_conduction_band_eV": null, "growth_for_these_limits": "the only one that competing phases leave"}, "structure": {"cell": {"a": 5.712, "c": 17.947}, "sites": [["Pb", "6c", 0, 0, 0.1242], ["Pb", "6c", 0, 0, 0.3381], ["O", "18f", 0.0082, 0.3648, 0.9338]], "relaxed_in": "r²SCAN+rVV10", "starting_structure": "a calculated one from the Open Quantum Materials Database"}, "ground_state": {"method": "r²SCAN+rVV10", "program": "our DFT code", "energy_above_hull_meV_per_atom": 38, "magnetic_order": "none"}, "notes_on_the_results": {"notes": ["The limits are from vacancies of Pb and O; interstitial Pb and O; the antisites Pb on O and O on Pb. Net charges are in brackets, with any spin. The elements' usual charges are no guide here, so each is taken with its electrons paired at growing charges of both signs, up to one that is too great for it, and beyond 4 only as far as its ions' full charges lead. Unpaired electrons are tried where one of those states has a level for them. A listed state needn't be the defect's stable one anywhere in the gap, and at a high charge may include carriers that the host traps beside it. A defect that rebuilds its bonds in a way that wasn't calculated may cost less, which would make a limit too hopeful. The supercell has 60 atoms, and its images lie 10.6 Å apart. There, at one mean-value k-point, away from Γ, VASP relaxed 92 defect structures with PBEsol, and then, with r²SCAN+rVV10, each defect's best at each charge that it held. A relaxation stops, often at its first step in the second functional, once it is predicted to gain under 4 meV more in the first or 8 meV in the second, and that gain is counted. One that runs out of steps may have up to 50 meV left. The size correction (after Kumagai and Oba) uses a static permittivity of 15.2 to 15.6 by axis.", "Aligned by the mean electrostatic potential, HSE06's valence-band top lies 0.38 eV below r²SCAN+rVV10's, and its conduction-band bottom 0.23 eV above r²SCAN+rVV10's, whose gap is 1.66 eV with the supercell's settings. These values leave out spin–orbit coupling, which narrows the ground state's gap by 0.06 eV. The chemical potentials are bounded by the crystal's competing phases, calculated in our DFT code with r²SCAN+rVV10 at 0 K, and by O₂ at 1000 K and 1 bar, with free energies from CODATA and the NIST-JANAF tables. Any lower form of its own formula is ignored. These energies put the crystal 33 meV per atom above its competing phases of other formulas, so it is taken as level with them, which narrows the chemical potentials' range or fixes them.", "p-type limit: not settled, since the whole cell rearranged around the Pb vacancy (4+), interstitial O (4+) and Pb on O (6+), which might pin first. The structures that did settle put it at 0.32 eV or more, counted from the valence-band top into the gap. With the Fermi level at that value, interstitial Pb (4+) costs nothing. This is with chemical potentials, counted from the elements at 0 K, of −2.22 eV for Pb and −0.43 eV for O, in equilibrium with solid PbO₂ from the Materials Project and solid Pb₃O₄ from the Materials Project. By these energies the crystal can't form from O₂ at 1000 K and 1 bar (−1.10 eV for O).", "In that growth, with the Fermi level at the valence-band top, the formation energies, in the order in which the donors would pin it, are −1.29 eV for interstitial Pb (4+), −0.42 eV for interstitial Pb (2+), −0.11 eV for the O vacancy (2+), −0.12 eV for interstitial Pb (3+, spin 1/2), 0.07 eV for Pb on O (4+), 0.41 eV for interstitial O (2+), 0.86 eV for Pb on O (3+, spin 1/2), 0.97 eV for Pb on O (2+), 0.91 eV for the O vacancy (+, spin 1/2) and 1.03 eV for interstitial O (+, spin 1/2). Where a defect costs more at a greater charge, by these energies it never takes that charge with the Fermi level in the gap. For the Pb vacancy (2+), Pb on O (+), O on Pb (2+), O on Pb (4+) and O on Pb (3+) there is only a rough estimate from PBEsol, by which each would pin the Fermi level later. Interstitial Pb (4+) has 6 O at 2.21 Å, and 2 Pb atoms have moved 0.9 to 1.0 Å away from it.", "n-type limit: not settled, since the whole cell rearranged around O on Pb (6−), which might pin first. The structures that did settle put it at 0.45 eV or more, counted from the conduction-band bottom into the gap. With the Fermi level at that value, interstitial O (2−) costs nothing. This is in the same growth.", "In that growth, with the Fermi level at the conduction-band bottom, the formation energies, in the order in which the acceptors would pin it, are −0.90 eV for interstitial O (2−), −0.86 eV for the Pb vacancy (2−), −0.95 eV for O on Pb (4−), −0.85 eV for interstitial O (4−), −0.59 eV for interstitial O (3−, spin 1/2), −0.65 eV for the Pb vacancy (4−), −0.28 eV for the Pb vacancy (3−, spin 1/2), 0.46 eV for the O vacancy (4−), 0.50 eV for O on Pb (2−), 0.82 eV for the O vacancy (3−, spin 1/2), 1.37 eV for interstitial Pb (4−), 0.69 eV for the O vacancy (2−), 2.05 eV for interstitial Pb (2−), 1.28 eV for the O vacancy (−, spin 1/2), 2.58 eV for Pb on O (2−), 2.13 eV for O on Pb (−, spin 1/2), 2.71 eV for interstitial Pb (−, spin 1/2) and 3.39 eV for Pb on O (−, spin 1/2). Where a defect costs more at a greater charge, by these energies it never takes that charge with the Fermi level in the gap. For a lower form of interstitial Pb (2−), a lower form of Pb on O (2−) and Pb on O (4−) there is only a rough estimate from PBEsol, by which each would pin the Fermi level later. Interstitial O (2−) has 4 Pb at 2.22 to 2.37 Å and 3 O at 2.52 to 2.64 Å, and one O atom has moved 1.0 Å away from it.", "The O vacancy (4+) and O on Pb (+) are left out, since each doesn't hold that charge here, and takes electrons from the valence band or from distant atoms. Interstitial Pb (3−) is left out, since it doesn't hold that charge here, and gives electrons to the conduction band or to distant atoms. Whether a defect holds a charge was tested only in PBEsol or r²SCAN, so a state that is left out might be held with the Fermi level between r²SCAN's band edge and HSE06's. A hole or an electron in a wide orbital that is made of a band's own states is taken to move with that band's edge from r²SCAN to HSE06. The formation energies above include that change, which is 0.23 eV for the Pb vacancy (3−, spin 1/2) and 0.38 eV for O on Pb (−, spin 1/2).", "The remaining notes are on the crystal's structure and ground state.", "The crystal lies 38 meV per atom above another structure of this formula, one from the Materials Project in space group P2_1/c."]}, "run_times": {"this_property": ["Our DFT code, r²SCAN single point, 2 runs (10 atoms): 4 s (4×4×4 k-mesh) and 11 s (245 k-points) on 4 vCPUs (AMD EPYC).", "Our DFT code, r²SCAN single point with band energies, 4 runs (10 atoms): from 5 s (100 k-points, bands at 4 k-points) to 10 s (4×4×4 k-mesh, bands at 72 k-points) on 4 vCPUs (AMD EPYC), summing to 29 s.", "Our DFT code, HSE06 single point with band energies (10 atoms, 4×4×4 k-mesh, bands at 4 k-points): 57 s on 16 vCPUs (AMD EPYC).", "Our DFT code, r²SCAN DFPT Γ-point phonons, permittivity and Born charges with their ground state (10 atoms, 98 k-points, further k-points of its own for the field's response): 32 s on 16 vCPUs (AMD EPYC).", "pydefect, finite-size charge corrections, 122 runs: 2 to 3 s each on 4 vCPUs, summing to 5.2 min.", "Its runs, timed or not, include those on the perfect crystal, and any on an element, but not those behind its hull of competing phases."]}}